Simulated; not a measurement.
{"formula": "Lu5Tl3", "space_group": "P6_3/mcm", "property": "plasma frequency and Fermi velocity", "method": {"name": "r²SCAN", "program": "The DFT code and BoltzTraP2 26.3.1", "known_error": "In our tests on 28 metals, its plasma frequencies missed the measured ones by 13% in the median and were mostly too high, most of all in the magnets Fe and FeSn, at 1.7 and 2.6 times the measured."}, "notes": ["BoltzTraP2 interpolated the bands from 297 irreducible k-points. The sums over the Fermi surface are at 300 K, without spin–orbit coupling. The plasma frequency is Drude's, unscreened. All electrons are taken to have one mean free path λ, which isn't calculated. Correlations that make electrons heavier are left out."], "caution": "The crystal's structure or ground state is in some doubt; see the notes after the results.", "structure": {"cell": {"a": 8.776, "c": 6.439}, "sites": [["Lu", "4d", "1/3", "2/3", 0], ["Lu", "6g", 0.2359, 0, 0.25], ["Tl", "6g", 0.599, 0, 0.25]], "relaxed_in": "r²SCAN", "starting_structure": "a calculated one from the Materials Project"}, "values": {"plasma_frequency_eV": 1.95, "rms_fermi_velocity_1e5_m_per_s": 1.97, "resistivity_times_mean_free_path_1e-16_ohm_m2": 29.7, "lowest_plasma_frequency_eV": 1.92, "highest_plasma_frequency_eV": 2.0, "resistivity_times_mean_free_path_along_best_axis_1e-16_ohm_m2": 28.5, "resistivity_times_mean_free_path_along_worst_axis_1e-16_ohm_m2": 30.3}, "ground_state": {"method": "r²SCAN", "program": "dft", "energy_above_hull_meV_per_atom": 0, "magnetic_order": "none"}, "notes_on_the_results": {"notes": ["The plasma frequency is 1.92 eV in the ab plane and 2.00 along c, with a root mean square of 1.95. On their own k-mesh, these sums have 1.01 states per eV and atom at the Fermi level.", "The resistivity times λ is 30.3 × 10⁻¹⁶ Ω m² in the ab plane and 28.5 along c, with a harmonic mean of 29.7.", "The remaining notes are on the crystal's structure and ground state.", "Learned potentials relaxed some other structures of this formula and put them higher, and DFT didn't calculate them, so one may still be lower."]}, "run_times": {"this_property": ["r²SCAN single point with band energies, 7 runs (16 atoms, 150 k-points): from 14 s (bands at 24 k-points) to 62 s (bands at 320 k-points) on 16 vCPUs (AMD EPYC), summing to 4.7 min.", "BoltzTraP2, band interpolation and Boltzmann transport, 4 runs (16 atoms): from 4 s (13 bands, 60 irreducible k-points) to 5 s (13 bands, 128 irreducible k-points) on 4 vCPUs (AMD EPYC), summing to 18 s.", "Together these used 77 vCPU-minutes."]}}